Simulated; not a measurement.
{"formula": "Ag6MnCl12", "space_group": "R-3", "property": "band gap", "method": {"name": "HSE06, without phonons or spin–orbit coupling", "program": "dft", "known_error": "In our tests HSE06 and r²SCAN disagreed on which magnets are half-metals, as on Co₂MnSi and Co₂FeSi, and we have no test of one spin's gap against measurement."}, "notes": ["HSE06 exaggerates a metal's splitting of the spins, and can make a half-metal of one that really has no such gap, or no moments.", "The calculation keeps the crystal's symmetry, so it could miss a gap that needs orbitals or charges to order, or atoms to pair.", "The remaining notes are on the crystal's structure and ground state.", "r²SCAN+U+rVV10 can choose the wrong magnetic order, or give one to a crystal that really has none."], "caution": "The crystal's structure or ground state is in some doubt; see the notes after the results.", "structure": {"cell": {"a": 11.263, "c": 11.739}, "sites": [["Ag", "18f", 0.0321, 0.2644, 0.6642], ["Mn", "3a", 0, 0, 0], ["Cl", "18f", 0.0093, 0.1971, 0.3806], ["Cl", "18f", 0.0014, 0.1777, 0.8811]], "relaxed_in": "r²SCAN+U+rVV10 (U = 1.7 eV on Mn)", "starting_structure": "a calculated one from the Alexandria database"}, "values": {"band_gap_eV": 0.0, "gap_of_one_spin_eV": 4.54, "sizes_of_the_largest_moments_within_atomic_spheres_μB": {"Mn": 4.16, "Ag": 0.25, "Cl": 0.19}}, "ground_state": {"method": "r²SCAN+U+rVV10", "program": "dft", "energy_above_hull_meV_per_atom": 29, "band_gap_eV": 0.0, "magnetic_order": "ferromagnetic"}, "notes_on_the_results": {"notes": ["It is a half-metal in HSE06: the minority spin has a gap of 4.54 eV, with the Fermi level about 0.5 eV above the gap's lower edge.", "In r²SCAN+U+rVV10 it isn't a half-metal.", "The remaining notes are on the crystal's structure and ground state.", "The crystal's relaxation moved far from the starting structure.", "The crystal's strongest bonds, judged by their lengths, formed layers before its relaxation, and now form a three-dimensional network.", "The crystal comes out as a metal with its U, which suits insulators: a U favours moments, and an order of charges or orbitals that would open a gap can be missed."]}, "run_times": {"this_property": ["HSE06 single point with band energies, 2 runs (19 atoms, 54 k-points, bands at 9 k-points, spin-polarised): 1.9 to 2.0 min each on 32 vCPUs (Intel Xeon).", "PBEsol+U single point, 2 runs (19 atoms, 2×2×2 k-mesh, spin-polarised): 12 to 13 s each on 4 vCPUs (Intel Xeon).", "PBEsol+U search for the lowest filling of the orbitals (19 atoms, 2×2×2 k-mesh, spin-polarised, light settings): 22 s on 4 vCPUs (Intel Xeon).", "Together these used 2.1 vCPU-hours."]}}